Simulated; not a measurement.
{"formula": "La2Cu2O2TeS", "space_group": "P4mm", "property": "point defect", "of": {"defect": "O on S's site"}, "method": {"name": "r²SCAN supercell at one k-point, searched from several starting structures in PBEsol, corrected for its size, and set against HSE06's band edges", "program": "VASP 6.6.1, with our DFT code for the band edges and the permittivity, and pydefect 0.10.1 for the correction"}, "notes": ["Charges from +2 to −4 were calculated, in a supercell of 64 atoms whose images lie 11.5 Å apart. There, at one mean-value k-point, away from Γ, VASP relaxed 24 defect structures with PBEsol, and then, with r²SCAN, the best at each charge that the defect held. A relaxation stops, often at its first step in the second functional, once it is predicted to gain under 4 meV more in the first or 8 meV in the second, and that gain is counted. One that runs out of steps may have up to 50 meV left. The size correction (after Kumagai and Oba) uses a static permittivity of 17 to 23 by axis.", "The band edges are HSE06's, by our DFT code, 2.3 eV apart. Aligned by the mean electrostatic potential, HSE06's valence-band top lies 0.49 eV below r²SCAN's, and its conduction-band bottom 0.20 eV above r²SCAN's, whose gap is 1.62 eV with the supercell's settings. These values leave out spin–orbit coupling, which narrows the ground state's gap by 0.13 eV. Unless it is said below, a deep level stays put while those edges move, so its depth changes by that edge's shift.", "An electron that might trap itself beside it wasn't sought. Only the nearest neighbours are listed, so longer bonds may be left out.", "The remaining notes are on the crystal's structure and ground state.", "r²SCAN puts Cu's and Ag's filled d levels too high, so such a compound's gap is typically 0.6 to 1.1 eV too narrow, and can close.", "With spin–orbit coupling a gap in r²SCAN is usually too narrow, so it needn't be nearer the real one than the gap without."], "caution": "Some of these results are doubtful; see the notes after them.", "structure": {"cell": {"a": 4.075, "c": 9.011}, "sites": [["La", "1a", 0, 0, 0], ["La", "1b", 0.5, 0.5, 0.2725], ["Cu", "2c", 0.5, 0, 0.6798], ["O", "2c", 0.5, 0, 0.1371], ["Te", "1a", 0, 0, 0.488], ["S", "1b", 0.5, 0.5, 0.8194]], "relaxed_in": "r²SCAN", "starting_structure": "a calculated one from the Open Quantum Materials Database"}, "values": {"stable_charges": null, "transition_levels": null, "formation_energy_with_fermi_level_at_valence_band_top_eV": null, "formation_energy_with_fermi_level_in_mid_gap_eV": null}, "ground_state": {"method": "r²SCAN", "program": "our DFT code", "energy_above_hull_meV_per_atom": 25, "magnetic_order": "none"}, "notes_on_the_results": {"notes": ["The defect's levels aren't settled, since at a charge of −1 a run didn't finish or didn't settle.", "The study goes on without counting those runs of the defect, so none of the numbers below is settled. As the Fermi level rises through the gap, the defect's charge goes from 0 to −2, then −4. (0/−2) lies 1.16 eV above the valence-band top and 1.14 eV below the conduction-band bottom. It takes more than one electron at once (negative U), and there the charge −1 lies 0.18 eV higher. (−2/−4) lies 2.30 eV above the valence-band top and 0.01 eV below the conduction-band bottom. It takes more than one electron at once, but there the charge −3 lies 0.08 eV higher, so near that a negative U isn't shown.", "At a charge of 0, it has 2 Cu at 1.86 to 2.11 Å and 2 La at 2.51 to 2.54 Å, where S had 4 Cu at 2.39 Å and 4 La at 3.31 Å (of which 2 La are now 3.87 to 3.94 Å away and 2 Cu are now 3.61 to 3.99 Å away), and lies 1.0 Å off the site, and one Cu atom has moved 1.4 Å towards the defect's site. At a charge of −2, it has 2 Cu at 1.84 to 2.05 Å and 2 La at 2.30 to 2.40 Å, where S had 4 Cu at 2.39 Å and 4 La at 3.31 Å (of which 2 La are now 4.26 to 4.44 Å away and 2 Cu are now 3.50 to 4.12 Å away), and lies 1.6 Å off the site, and one Cu atom has moved 2.4 Å towards the defect's site. At a charge of −4, it has 1 Cu at 1.86 Å and 2 La at 2.21 Å, where S had 4 Cu at 2.39 Å and 4 La at 3.31 Å (of which 2 La are now 4.43 Å away and 3 Cu are now 3.36 to 4.11 Å away), and lies 1.8 Å off the site, and one Cu atom has moved 2.3 Å towards the defect's site.", "Formation energy, not settled: 1.10 eV with the Fermi level in mid-gap (1.10 eV at the valence-band top and −1.20 eV at the conduction-band bottom), under the conditions of growth that favour the defect most, with chemical potentials, counted from the elements at 0 K, of −2.33 eV for O and −1.01 eV for S, in equilibrium with elemental Cu, solid Cu₇Te₄ from OQMD, solid La₂O₂S from the Materials Project, solid La₂O₂(SO₄) from the Materials Project and solid La₂O₂Te from the Materials Project. Under the conditions that favour it least, it costs 0.94 eV more. Where the energy is below zero, the defect would form until it had moved the Fermi level. These energies put the crystal 25 meV per atom above its competing phases of other formulas, which is within the functional's error, so it is taken as level with them, which narrows the chemical potentials' range or fixes them.", "At a charge of −1 the defect can capture an electron from the conduction-band bottom, which frees 1.32 eV. Its luminescence isn't settled, since its levels aren't, so these numbers are only for information. The atoms then move, by 6.9 amu^½ Å in mass-weighted distance, and give 0.55 eV to phonons, so the emission peaks at 0.77 eV. Of that relaxation, 0.11 eV is the correction for the cell's size, mostly for the ions' polarisation beyond it. The motion and its forces are only those within the cell. By the forces that set off that motion, the phonons' mean energy is 24 meV, and so the Huang–Rhys factor is 23. That makes the band 0.27 eV wide at half its height in the cold, and 0.41 eV at 300 K. The two states' parabolas cross 0.27 eV up, which is the classical barrier to capture without light. Any error in HSE06's gap passes into these energies. This capture is at the level (−1/−2), 0.98 eV above the valence-band top and 1.32 eV below the conduction-band bottom. That isn't among the levels above, since the state at a charge of −1 misses being stable by 0.18 eV where it comes nearest. In that state, with one unpaired electron and 46% of the atoms' spin on two Cu, it has 2 Cu at 1.85 to 2.07 Å and 2 La at 2.37 to 2.42 Å, where S had 4 Cu at 2.39 Å and 4 La at 3.31 Å (of which 2 La are now 4.09 to 4.18 Å away and 2 Cu are now 3.47 to 4.15 Å away), and lies 1.4 Å off the site, and one Cu atom has moved 2.4 Å towards the defect's site.", "At a charge of −1 at least one starting structure didn't settle, or rearranged the whole cell, and is left out. Much of the conduction-band bottom lies on La, whose 4f levels r²SCAN misplaces, so the defect's levels are less sure than usual. That near the conduction-band bottom, and at so high a charge, (−2/−4) may not lie in the gap at all, given the error of the correction for the cell's size."], "on_the_method": {"known_error": "This sort of defect wasn't checked systematically, but donors' levels deeper than 0.1 eV were 0.4 eV from measured ones on average, and anion vacancies' 0.6 eV; formation energies were 0.5 eV off for Schottky and Frenkel pairs, nearly all in halides, and a like calculation of neutral oxygen vacancies was 0.8 eV off."}}, "run_times": {"this_property": ["Our DFT code, r²SCAN single point (8 atoms, 64 k-points): 10 s on 4 vCPUs (AMD EPYC).", "Our DFT code, HSE06 single point with band energies (8 atoms, 64 k-points, bands at 1 k-point): 45 s on 16 vCPUs (AMD EPYC).", "Our DFT code, r²SCAN single point with band energies (8 atoms, 128 k-points, bands at 4 k-points): 12 s on 4 vCPUs (AMD EPYC).", "Our DFT code, r²SCAN DFPT Γ-point phonons, permittivity and Born charges with their ground state (8 atoms, 100 k-points, 324-point k-mesh for the density and further k-points of its own for the field's response): 37 s on 16 vCPUs (AMD EPYC).", "pydefect, finite-size charge corrections, 26 runs: 2 to 3 s each on 4 vCPUs, summing to 60 s.", "Its runs, timed or not, include those on the perfect crystal, and any on an element, but not those behind its hull of competing phases."]}}